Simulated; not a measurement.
{"formula": "BaNiS2", "space_group": "P4/nmm", "property": "electric field gradients and quadrupole couplings", "method": {"name": "r²SCAN", "program": "our DFT code", "known_error": "In our tests on 74 crystals, none a known magnet or with a U, 83 quadrupole couplings lay typically 10% from the measured ones, but small ones can be far off, and in four salts with nearly degenerate d orbitals Fe's Mössbauer splittings were mostly 1.6 to 3 times too large."}, "notes": ["The gradients are for atoms at rest. Vzz is the tensor's principal value of largest size. A coupling is the size of eQVzz/h, for the isotope's tabulated quadrupole moment Q (Stone, IAEA, INDC(NDS)-0833, 2021). A site's number counts its element's sites in the structure's order.", "The gradient at Ni is less sure than the known error says. In our repeats of gradients over 0.3 × 10²¹ V/m² that passed our other checks, our DFT code's and VASP's sizes differed by over a quarter at 17 of 48 sites of Ni and 12 of 44 of Ir, against 4% of all others.", "The gradients are those of the magnetic state, whose order, uneven filling of the orbitals or slight distortion can give a site a gradient or an asymmetry that the structure's symmetry forbids. Where it makes a site's atoms differ, the largest is given. An NQR line leaves out the hyperfine field of that order, which would split it.", "The remaining notes are on the crystal's structure and ground state.", "Without a U, r²SCAN can turn an insulating sulfide or selenide with moments into a metal, as r²SCAN did GaV₄S₈ in our tests, though most such metals had no gap in HSE06 either.", "r²SCAN can give a metal moments that are too large, or that the real one lacks, and can choose the wrong order."], "caution": "Some of these results are doubtful; see the notes after them.", "values": {"sites": {"Ba": {"Vzz_1e21_V_per_m2": 6.06, "asymmetry": 0.14, "isotope": "137Ba", "quadrupole_coupling_size_MHz": 34.6, "highest_NQR_line_MHz": 17.3}, "Ni": {"Vzz_1e21_V_per_m2": 0.93, "asymmetry": 0.79, "isotope": "61Ni", "quadrupole_coupling_size_MHz": 3.65, "highest_NQR_line_MHz": 2.01}, "S1": {"Vzz_1e21_V_per_m2": -1.92, "asymmetry": 0.9, "Vzz_axis": "along c", "isotope": "33S", "quadrupole_coupling_size_MHz": 3.21, "highest_NQR_line_MHz": 1.81}, "S2": {"Vzz_1e21_V_per_m2": 7.41, "asymmetry": 0.03, "Vzz_axis": "along c (towards a neighbouring Ni)", "isotope": "33S", "quadrupole_coupling_size_MHz": 12.4, "highest_NQR_line_MHz": 6.22}}}, "structure": {"origin_choice": 2, "cell": {"a": 4.489, "c": 8.888}, "sites": [["Ba", "2c", 0.25, 0.25, 0.3044], ["Ni", "2c", 0.25, 0.25, 0.9168], ["S", "2a", 0.75, 0.25, 0], ["S", "2c", 0.25, 0.25, 0.6578]], "relaxed_in": "r²SCAN", "starting_structure": "a measured one from the Crystallography Open Database"}, "ground_state": {"method": "r²SCAN", "program": "our DFT code", "energy_above_hull_meV_per_atom": 22, "magnetic_order": "antiferromagnetic"}, "notes_on_the_results": {"notes": ["By Löwdin's projections, S1's p orbital along the axis of Vzz holds 1.62 electrons, and the two across it 1.57 each on average; S2's p orbital along the axis of Vzz holds 1.52 electrons, and the two across it 1.66 each on average. These counts move charge from anions to cations, so they compare only between sites with like neighbours, and to about 0.03 electron. So small an imbalance says little about the gradient.", "At Ba and Ni, a coarser mesh of k-points may change the gradient by up to a quarter, or by 0.04 × 10²¹ V/m² where it is small.", "Where the asymmetry is near 1, Vzz's sign and axis say little.", "The remaining notes are on the crystal's structure and ground state.", "In its magnetic order, a distortion strains the crystal by up to 0.3%, which is averaged out in the structure that is given."]}, "run_times": {"this_property": ["Our DFT code, r²SCAN single point with electric field gradients, 2 runs (16 atoms, spin-polarised): 27 s (240 k-points) and 41 s (490 k-points) on 16 vCPUs (AMD EPYC).", "Our DFT code, r²SCAN single point (16 atoms, 240 k-points, spin-polarised): 26 s on 16 vCPUs (AMD EPYC).", "Together these used 25 vCPU-minutes."]}}